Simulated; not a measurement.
{"formula": "Ca5AgAu2", "space_group": "I4/mcm", "property": "Bader charges", "method": {"name": "r²SCAN, with Bader's analysis of the density", "program": "our DFT code", "known_error": "In our tests on over 100 crystals, our DFT code's and VASP's mean charges of an element differed by 0.01 e in the median, and by about 0.3 e at most, in perchlorates, where our DFT code's match a calculation with all the electrons."}, "notes": ["A Bader charge is not an oxidation state: in a salt it's usually smaller, and in an alloy it also counts how the atoms share the space.", "Our own script averages the atoms' charges, and gives any maximum of the density on a bond between two like atoms of a non-metal or metalloid to those atoms.", "Electrons between the atoms, as in an electride, count as an atom's unless the density has a maximum there.", "The values leave out spin–orbit coupling."], "values": {"mean_charges_e": {"Ca": 1.28, "Ag": -2.39, "Au": -1.96}, "mean_basin_volumes_Å3": {"Ca": 17.3, "Ag": 56.9, "Au": 41.5}, "electrons_outside_the_atoms_per_formula_unit": 0.11}, "structure": {"cell": {"a": 7.904, "c": 14.632}, "sites": [["Ca", "4c", 0, 0, 0], ["Ca", "16l", 0.1676, 0.6676, 0.1414], ["Ag", "4a", 0, 0, 0.25], ["Au", "8h", 0.3701, 0.8701, 0]], "relaxed_in": "r²SCAN", "starting_structure": "a calculated one from the Alexandria database"}, "ground_state": {"method": "r²SCAN", "program": "our DFT code", "energy_above_hull_meV_per_atom": 0, "magnetic_order": "none"}, "notes_on_the_results": {"notes": ["The density has maxima away from the nuclei, whose 0.11 electrons per formula unit belong to no atom."]}, "run_times": {"this_property": ["Our DFT code, r²SCAN single point with Bader charges (16 atoms, 200 k-points): 41 s on 4 vCPUs (AMD EPYC)."]}}